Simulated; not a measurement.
{"formula": "PrCo4B4", "space_group": "P4_2/n", "property": "Bader charges", "method": {"name": "r²SCAN, with Bader's analysis of the density", "program": "our DFT code", "known_error": "In our tests on ten compounds of lanthanides with 4f in the core, our DFT code's charge on the lanthanide was 0.03 to 0.08 e higher than VASP's, and no other element's differed by more."}, "notes": ["A Bader charge is not an oxidation state: in a salt it's usually smaller, and in an alloy it also counts how the atoms share the space.", "Our own script averages the atoms' charges, and gives any maximum of the density on a bond between two like atoms of a non-metal or metalloid to those atoms.", "Electrons between the atoms, as in an electride, count as an atom's unless the density has a maximum there.", "The remaining notes are on the crystal's structure and ground state.", "Pr is calculated as trivalent, with its 4f electrons held in the core, so their moment and levels are left out. Its PAW file is pslibrary's, regenerated with an added f projector that was set by agreement with VASP.", "r²SCAN can give a metal moments that are too large, or that the real one lacks, and can choose the wrong order."], "values": {"mean_charges_e": {"Pr": 1.64, "Co": 0.03, "B": -0.44}, "mean_basin_volumes_Å3": {"Pr": 17.5, "Co": 10.6, "B": 8.8}}, "structure": {"origin_choice": 2, "cell": {"a": 7.116, "c": 3.747}, "sites": [["Pr", "2a", 0.25, 0.25, 0.25], ["Co", "8g", 0.1122, 0.6413, 0.1481], ["B", "8g", 0.0453, 0.9148, 0.1492]], "relaxed_in": "r²SCAN", "starting_structure": "a calculated one from the Materials Project"}, "ground_state": {"method": "r²SCAN", "program": "our DFT code", "energy_above_hull_meV_per_atom": null, "magnetic_order_without_4f_moments": "ferromagnetic"}, "run_times": {"this_property": ["Our DFT code, r²SCAN single point with Bader charges (18 atoms, 450 k-points, spin-polarised): 74 s on 16 vCPUs (Intel Xeon)."]}}